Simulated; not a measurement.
{"formula": "CsPb2Br5", "space_group": "I4/mcm", "property": "the elastic constants, and the bulk, shear and Young's moduli", "method": {"name": "small strains, starting from the crystal as relaxed in r²SCAN", "program": "our DFT code", "run_in": "r²SCAN", "as_run": ["Our DFT code strained the relaxed crystal, in r²SCAN."], "by_quantity": ["bulk modulus: r²SCAN, Hill's mean"], "in_general": "The cell is strained slightly along each independent direction, its atoms are relaxed, and the elastic constants are read from the stresses, in the ground state's own method and magnetic order. The moduli are Hill's means for a dense polycrystal at 0 K. They say how a perfect crystal gives at first, and nothing of when it yields or breaks. Our DFT code, VASP or ABINIT gives the forces and stresses, and our own scripts fit the constants to them. Outside our DFT code they also relax the atoms, and they correct VASP's stress for its cutoff."}, "notes": ["Our DFT code strained the relaxed crystal, in r²SCAN."], "structure": {"cell": {"a": 8.529, "c": 15.548}, "sites": [["Cs", "4a", 0, 0, 0.25], ["Pb", "8h", 0.1682, 0.6682, 0], ["Br", "4c", 0, 0, 0], ["Br", "16l", 0.154, 0.654, 0.3731]], "relaxed_in": "r²SCAN", "starting_structure": "a calculated one from the Materials Project"}, "values": {"bulk_modulus_in_GPa": 15, "shear_modulus_in_GPa": 9, "Young's_modulus_in_GPa": 22}, "notes_on_the_results": {"notes": ["Elastic constants in GPa (atoms relaxed under strains of about 1%, x along a and y in the plane of a and b): C₁₁ = 31.5, C₁₂ = 19.1, C₁₃ = 7.5, C₃₃ = 15.2, C₄₄ = 8.6, C₆₆ = 15.5.", "A polycrystal, by Hill's mean: bulk modulus 14.6 GPa, shear modulus 8.9 GPa, Young's modulus 22.2 GPa, Poisson's ratio 0.25."]}, "run_times": {"this_calculation": ["Our DFT code, r²SCAN relaxation in a fixed cell for the elastic constants, 5 runs (16 atoms, 32 k-points): from 7 s (1 step) to 20 s (4 steps) on 16 vCPUs, summing to 75 s."]}}